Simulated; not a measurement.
{"formula": "CoCu3Ga6", "space_group": "P3m1", "property": "orbital make-up of the electronic states", "method": {"name": "r²SCAN, with Löwdin's projections of the states", "program": "our DFT code", "known_error": "In our tests on 61 crystals, our DFT code and VASP agreed within 0.05 eV on a centre and 1 point on a share nine times in ten, but another choice of orbitals often changes a share by 10 to 60% of itself, and typically moves a centre by 0.1 eV, or by 0.3 for an early metal's d and 0.7 for a metal's p."}, "notes": ["Our DFT code projects the states on free atoms' orbitals, made orthogonal by Löwdin's method, and our own script averages over energy, so counts and shares are approximate.", "A shell's centre is the mean energy of the middle 80% of its filled states, over all its element's atoms, and its marks are the means around their 10% and 90% points. Its count includes its share of the bonds, so a formally empty shell has one too.", "Energies are from the Fermi level, and states are counted down to −12 eV, or −17 for Ga 4s and Ga 4p. A shell may have gaps between its marks, so its centre is a mean and needn't be a level. Weight in a distant band can pull a mark far out, and the centre too.", "Densities of states are of both spins, and are converged to about 5%, except beside narrow peaks and in dips. Those at the Fermi level are averaged over about 0.1 eV, so beside a steep edge they take in its tail.", "The rest of the states lies in shells that aren't named, such as most elements' outer s, or in no orbital, as between the atoms. Most metals' empty p shells aren't projected on, so their neighbours' counts and shares take in part of that weight.", "The remaining notes are on the crystal's structure and ground state.", "r²SCAN puts the magnetic metals Cr, Fe and Co too low in energy beside many of their compounds, so one that has been made can seem unstable, most of all where that element is among its competing phases."], "values": {"filled_shells": {"Co 3d": {"electrons_per_atom": 8.1, "centre_eV": -1.87, "lower_mark_eV": -3.8, "upper_mark_eV": -0.9}, "Cu 3d": {"electrons_per_atom": 9.7, "centre_eV": -4.27, "lower_mark_eV": -5.4, "upper_mark_eV": -3.1}, "Ga 4s": {"electrons_per_atom": 1.1, "centre_eV": -7.25, "lower_mark_eV": -10.6, "upper_mark_eV": -2.4}, "Ga 4p": {"electrons_per_atom": 2.3, "centre_eV": -4.43, "lower_mark_eV": -9.2, "upper_mark_eV": -1.1}}, "states_at_the_fermi_level_per_eV_per_atom": 0.22, "mean_states_per_eV_per_atom_in_ranges_from_the_fermi_level": {"−1.5 to 0 eV": 0.42, "−0.3 to 0 eV": 0.19, "0 to 0.3 eV": 0.28, "0 to 1.5 eV": 0.32}, "shares_at_the_fermi_level_percent": {"Ga 4p": 44, "Co 3d": 23, "Ga 4s": 17, "Cu 3d": 10, "the rest": 6}, "states_at_the_fermi_level_per_eV_per_atom_of_its_element": {"Co 3d": 0.52, "Cu 3d": 0.073, "Ga 4s": 0.062, "Ga 4p": 0.16}}, "structure": {"cell": {"a": 4.106, "c": 9.827}, "sites": [["Co", "1a", 0, 0, 0], ["Cu", "1a", 0, 0, 0.4945], ["Cu", "1b", "1/3", "2/3", 0.1391], ["Cu", "1b", "1/3", "2/3", 0.6386], ["Ga", "1a", 0, 0, 0.243], ["Ga", "1a", 0, 0, 0.7567], ["Ga", "1b", "1/3", "2/3", 0.3836], ["Ga", "1b", "1/3", "2/3", 0.89], ["Ga", "1c", "2/3", "1/3", 0.0379], ["Ga", "1c", "2/3", "1/3", 0.5692]], "relaxed_in": "r²SCAN", "starting_structure": "a calculated one, made by putting other elements into a structure from the Materials Project or the Crystallography Open Database and relaxing it with the learned potential PET-OMat"}, "ground_state": {"method": "r²SCAN", "program": "our DFT code", "energy_above_hull_meV_per_atom": 19, "magnetic_order": "none"}, "notes_on_the_results": {"notes": ["Within 1.5 eV of the Fermi level the density of states, per eV and atom and averaged over about 0.1 eV, is highest (0.86) at −1.45 eV. Within 1.5 eV of the Fermi level it is lowest (0.19) at −0.15 eV."]}, "run_times": {"this_property": ["Our DFT code, r²SCAN single point with density of states (10 atoms, 400 k-points, 2,268-point k-mesh for the density of states): 24 s on 16 vCPUs (AMD EPYC)."]}}